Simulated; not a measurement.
{"formula": "PuTcB2", "space_group": "Pnma", "property": "vacancy", "of": {"defect": "B vacancy", "charge": 0}, "method": {"name": "r²SCAN supercell, relaxed in a fixed cell", "program": "dft", "known_error": "In 25 pure metals the vacancy's energy was 0.3 eV from the measured one on average and up to 1.1 eV off; no alloy or metallic compound was checked, and of magnetic compounds only two oxides, whose O vacancies were 0.3 and 0.9 eV too high."}, "notes": ["It is in an antiferromagnetic supercell of 64 atoms that repeats every 10.2 Å.", "In the compound the chemical potential of B is at most its element's, and wherever it is lower, the vacancy costs less by as much.", "The values leave out spin–orbit coupling.", "The remaining notes are on the crystal's structure and ground state.", "A partly filled 5f shell has several states in r²SCAN, and a calculation can end in one that is up to 0.1 eV per atom above the lowest, with another gap and another ranking of the magnetic orders. In our tests, r²SCAN's volumes for metals with moments on plutonium ran from 6% too small to 10% too large.", "The ground state's moments on plutonium are the spins alone, without the orbital moments that spin–orbit coupling brings. The real moments on plutonium, and their order, may be quite different, and in many such metals they vanish.", "DFT can miss strong correlation in the 5f bands of plutonium, so the real states at the Fermi level may be quite different.", "r²SCAN can give a metal moments that are too large, or that the real one lacks, and can choose the wrong order."], "caution": "Some of these results are doubtful; see the notes after them.", "structure": {"cell": {"a": 5.835, "b": 5.379, "c": 6.447}, "sites": [["Pu", "4c", 0.0033, 0.25, 0.1572], ["Tc", "4c", 0.1916, 0.25, 0.6835], ["B", "8d", 0.1268, 0.5836, 0.4629]], "relaxed_in": "r²SCAN", "starting_structure": "a calculated one from the Materials Project"}, "values": {"formation_energy_with_its_atom_put_in_its_element_eV": 2.29, "the_same_with_no_atom_moved_eV": 2.63, "element_as": "α-rhombohedral B (space group R-3m)", "change_of_net_moment_muB": 0.1}, "ground_state": {"method": "r²SCAN", "program": "dft", "energy_above_hull_meV_per_atom": 0, "magnetic_order": "antiferromagnetic"}, "notes_on_the_results": {"notes": ["A magnetic order or a slight distortion makes its B atoms unlike, and this is the cheapest that was calculated.", "Relaxing moves the nearest atoms: 2 B by 0.16 Å outwards on average.", "A learned potential (PET-OMat) gave DFT its first guesses, and found no other low minimum by pushing the atoms around this vacancy. Also relaxed: another B, at the same energy (its largest move is B's 0.22 Å).", "The supercell may have ended in another state of the 5f electrons than the perfect crystal, which would shift this energy.", "The remaining notes are on the crystal's structure and ground state.", "Against the structure on which the magnetic orders were first compared, the lowest one's relaxation shifts atoms by up to 0.06 Å."]}, "run_times": {"this_property": ["The learned potential PET-OMat, relaxations of a supercell with a vacancy (63 atoms, 2 defect positions): 34 s on 16 vCPUs (AMD EPYC).", "r²SCAN relaxation in a fixed cell, 3 runs (24 k-points, spin-polarised): from 84 min (63 atoms, 6 steps) to 1.9 h (64 atoms, 4 steps) on 16 vCPUs (Intel Xeon), summing to 4.8 h.", "r²SCAN single point, 2 runs (32 atoms, spin-polarised): 3.2 min (48 k-points) and 47 min (384 k-points) on 16 vCPUs (Intel Xeon).", "r²SCAN single point, 4 runs (63 atoms, spin-polarised): from 33 min (24 k-points) to 2.3 h (192 k-points) on 32 vCPUs (Intel Xeon), summing to 5.4 h.", "r²SCAN single point, with its SCF unconverged, 2 runs (63 atoms, 24 k-points, spin-polarised): 17 to 30 min each on 16 vCPUs (Intel Xeon).", "Together these used 274 vCPU-hours.", "Its runs, timed or not, include those on the perfect crystal, but not any shared ones behind its element's energy."]}}